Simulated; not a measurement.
{"material": "amorphous SiO₂/largely crystalline HfO₂ with an oxide layer of 75% Sm and 25% Zr", "family": "dipole layers between amorphous silica and largely crystalline hafnia", "design": {"dopant": "Zr", "codopant": "Sm", "share": 75}, "added_cations_1e14_per_cm2": {"Sm": 5.44, "Zr": 1.81}, "method": "Learned potentials made this structure. NEP89 quenched the two films, and PET-MAD relaxed them, and then, with every mass set to 25 u, melted the middle of the stack at 5000 K, held it at 3200 K for 4.5 ps, cooled it to 1400 K in 9 ps and then to 100 K, and relaxed it. r²SCAN in our DFT code at 500 eV (PAW, Γ point, dipole correction) then relaxed it for up to 12 steps, towards 0.12 eV/Å. Atoms tagged 0 stayed where the potentials put them, and those tagged 2 moved as one body. The undoped stacks' and crystalline oxides' values were calculated beforehand in our DFT code, with the same PAW files. A threshold shift is the vacuum step of a blank, which is the same stack with a layer of HfO₂, less this stack's. The learned potential is poor for open 4f shells, so it melted Y in place of Sm, and only the DFT relaxation tells the two apart. There Sm is trivalent, with its 4f electrons held in the core, so their levels are left out of the gap.", "check_against_measurements": "This method missed its check: for six elements, differences between mean shifts were 0.32 V off, where 0.25 was allowed and predicting no change gives 0.44. That supports a large change's direction, and not its size. The other quantities are unchecked. No measured shift was compared for Sm. No measured shift was compared for Zr.", "limits": "There is no silicon channel, gate metal or fixed charge, and the layer was put at the interface by hand. The potentials have no explicit long-range electrostatics. PET-MAD's energies favour large dipoles more than r²SCAN's do, so it probably exaggerates differences between layers. The slab's free faces can set its gap. The melt's height is fixed by an assumed volume for each oxide, which the added thickness mostly repeats.", "note": "This is one small glass. Its step scatters from glass to glass by 0.6 to 1.2 V, depending on the layer, so only the mean of many is a prediction. A state's shares are as our DFT code divides it among the atoms, and another division would give other shares.", "caution": "Some of these results are doubtful; see the notes after them.", "zero_of_the_shifts": "The blank only adds HfO₂ to HfO₂, which should shift nothing, yet its vacuum step lies 0.26 ± 0.05 V from that of the stack with no layer, for an unknown cause. So the zero of these shifts is unsure by about that much, and those from the blank were mostly more negative than the measured ones.", "threshold_shift_of_all_cells_V": {"mean": -0.406, "standard_error": 0.067, "cells": 128, "mean_from_the_stack_with_no_layer": -0.142}, "r2SCAN": {"vacuum_step_hafnia_less_silica_eV": -1.507, "slab_gap_eV": 3.554, "highest_filled_state_shares": {"O": 0.96, "Si": 0.03, "Hf": 0.0, "Sm": 0.02, "Zr": 0.0}, "lowest_empty_state_shares": {"O": 0.3, "Si": 0.0, "Hf": 0.09, "Sm": 0.0, "Zr": 0.6}, "threshold_shift_V": -0.496, "largest_force_left_eV_per_angstrom": 0.08, "dopants": {"Sm": {"effective_coordination_number": 5.48, "oxygen_bond_angstrom": 2.32, "share_of_its_oxygens_on_Si": 0.65, "share_of_its_oxygens_on_Hf": 0.62}, "Zr": {"effective_coordination_number": 5.82, "oxygen_bond_angstrom": 2.157, "share_of_its_oxygens_on_Si": 0.21, "share_of_its_oxygens_on_Hf": 1.0}}, "Si_O_Si_bridges": 40, "oxygens_on_one_Si": 16, "O_O_bonds": 0}, "structure_from_the_learned_potentials": {"cell_angstrom": [10.5, 10.5, 30.0], "elements": "O O Si O Si Si Si O O O O Si O O O O O O O Si O Si O Si O Si Si O O Si O Si O O O O O Si O O Si O Si Si O O Si O O O O Si Si O O O Si O Si O O O O O O O O Si O Si Si O Hf O O Hf O Hf O O Hf O Hf O O O O O Hf Hf O O Hf O O O O Hf O O Hf O O O O O O O Hf Hf O O O O Hf O Hf O Hf Hf O O Hf Hf Hf O O Hf O O Hf O Hf O O O O Hf O Hf O O O O Sm O O O Sm O Zr O O O O Sm Sm Sm O Sm O O O O Zr", "tags": "011100011011011010010101011011011011110001000101111110110001100010011101221111111222212112211211212112111122122121222221122211212222211122112121111111111111111111111", "positions_angstrom": [[1.367, 3.552, 9.325], [8.838, 4.467, 13.162], [6.791, 5.022, 9.863], [4.653, 2.181, 12.781], [2.68, 0.043, 7.53], [1.785, 3.06, 7.829], [7.221, 2.867, 6.214], [3.719, 9.655, 13.48], [9.05, 0.521, 10.557], [1.906, 1.447, 7.762], [7.954, 9.035, 11.835], [3.628, 8.326, 12.604], [5.672, 4.278, 8.917], [0.676, 0.34, 16.276], [8.754, 5.912, 15.726], [3.459, 10.0, 8.876], [3.362, 3.97, 14.233], [0.466, 3.497, 6.904], [2.461, 7.602, 8.855], [1.178, 2.771, 10.751], [6.526, 1.433, 5.812], [9.093, 9.189, 13.007], [8.234, 2.994, 7.566], [7.633, 10.256, 10.791], [9.153, 5.465, 6.836], [3.646, 3.438, 12.684], [7.449, 3.956, 12.612], [6.089, 9.77, 7.046], [6.473, 0.609, 11.577], [6.04, 1.334, 12.984], [8.081, 5.749, 9.154], [0.047, 10.378, 10.74], [2.42, 2.984, 11.778], [5.876, 3.805, 6.426], [10.458, 9.661, 12.224], [9.153, 7.716, 13.719], [6.059, 6.163, 10.8], [10.326, 3.817, 12.978], [10.291, 7.312, 8.149], [7.688, 7.738, 7.624], [4.943, 3.433, 7.737], [2.746, 0.211, 18.081], [8.811, 6.591, 7.957], [9.366, 3.856, 6.684], [3.839, 0.305, 6.382], [3.87, 8.529, 11.001], [5.399, 0.698, 6.779], [0.812, 4.943, 13.479], [7.269, 3.943, 11.002], [4.896, 7.223, 13.032], [10.406, 3.514, 11.374], [9.557, 7.24, 15.212], [5.359, 5.905, 12.232], [5.242, 8.067, 8.836], [4.197, 4.799, 11.992], [8.645, 10.221, 14.19], [3.756, 8.474, 9.408], [8.5, 3.417, 5.294], [6.584, 8.789, 8.214], [6.398, 5.101, 13.28], [7.213, 5.575, 18.0], [1.533, 9.385, 7.233], [3.312, 3.668, 7.527], [7.314, 9.8, 9.263], [5.894, 0.499, 14.376], [0.505, 9.265, 9.626], [5.182, 1.82, 7.969], [3.694, 7.659, 17.497], [7.175, 2.493, 13.241], [3.439, 3.625, 15.889], [1.046, 8.33, 8.412], [1.038, 1.153, 10.622], [8.52, 9.57, 23.172], [5.022, 0.505, 24.699], [1.203, 6.603, 20.298], [6.537, 2.259, 17.389], [3.906, 1.467, 20.258], [5.346, 5.388, 19.081], [1.609, 9.022, 20.957], [2.854, 2.128, 16.06], [10.066, 2.908, 20.56], [10.267, 5.438, 22.89], [1.515, 4.319, 23.176], [3.27, 0.182, 22.887], [3.268, 5.429, 22.881], [8.561, 9.421, 21.038], [10.27, 0.187, 22.879], [7.688, 3.404, 16.155], [1.424, 1.684, 17.674], [6.769, 6.905, 24.272], [1.517, 0.504, 24.7], [1.454, 3.761, 21.129], [8.3, 7.358, 17.896], [1.515, 2.946, 24.65], [9.943, 9.034, 18.826], [4.692, 6.38, 17.392], [5.014, 2.948, 24.654], [1.536, 5.274, 18.528], [3.267, 2.904, 22.694], [8.094, 2.936, 18.704], [6.902, 2.781, 20.527], [8.516, 5.758, 24.706], [4.041, 8.494, 18.884], [6.513, 1.02, 19.36], [10.478, 1.336, 19.175], [7.223, 9.01, 18.704], [10.268, 8.161, 22.693], [6.768, 8.159, 22.689], [6.785, 8.29, 20.591], [10.269, 6.908, 24.278], [5.018, 5.756, 24.695], [5.599, 3.384, 18.85], [10.27, 2.911, 22.692], [10.479, 3.01, 16.744], [3.269, 6.903, 24.268], [3.268, 8.155, 22.685], [10.27, 1.654, 24.274], [6.77, 0.186, 22.882], [6.769, 1.652, 24.277], [4.574, 0.062, 19.094], [8.527, 1.508, 20.852], [8.52, 0.504, 24.7], [1.518, 9.569, 23.171], [3.269, 1.652, 24.278], [10.192, 7.982, 20.55], [5.476, 6.79, 20.449], [8.518, 8.2, 24.645], [3.31, 3.293, 20.492], [5.018, 8.197, 24.643], [8.52, 2.946, 24.647], [5.018, 4.314, 23.175], [6.769, 5.434, 22.884], [8.519, 4.321, 23.177], [5.107, 9.474, 20.948], [8.445, 7.045, 20.028], [8.427, 4.069, 21.078], [1.521, 8.198, 24.644], [5.02, 9.568, 23.171], [5.161, 4.091, 21.073], [8.591, 0.284, 19.21], [1.521, 5.757, 24.701], [5.341, 0.498, 17.071], [6.764, 2.907, 22.696], [10.113, 6.26, 17.86], [2.162, 6.094, 14.422], [2.184, 7.2, 17.944], [8.11, 0.731, 17.128], [2.332, 7.46, 12.868], [9.534, 1.537, 15.32], [9.178, 8.466, 16.307], [2.996, 7.62, 20.582], [3.338, 5.428, 19.637], [2.508, 4.829, 16.509], [3.462, 8.559, 16.192], [2.326, 3.256, 18.669], [7.107, 9.696, 15.851], [3.773, 0.136, 15.388], [0.839, 8.827, 17.06], [6.786, 7.637, 16.318], [6.49, 5.536, 15.765], [10.386, 4.224, 19.104], [0.654, 7.288, 15.421], [10.466, 2.411, 13.716], [5.036, 3.672, 16.258], [9.123, 4.308, 17.449]]}, "structure_after_r2SCAN": {"cell_angstrom": [10.5, 10.5, 30.0], "elements": "O O Si O Si Si Si O O O O Si O O O O O O O Si O Si O Si O Si Si O O Si O Si O O O O O Si O O Si O Si Si O O Si O O O O Si Si O O O Si O Si O O O O O O O O Si O Si Si O Hf O O Hf O Hf O O Hf O Hf O O O O O Hf Hf O O Hf O O O O Hf O O Hf O O O O O O O Hf Hf O O O O Hf O Hf O Hf Hf O O Hf Hf Hf O O Hf O O Hf O Hf O O O O Hf O Hf O O O O Sm O O O Sm O Zr O O O O Sm Sm Sm O Sm O O O O Zr", "tags": "011100011011011010010101011011011011110001000101111110110001100010011101221111111222212112211211212112111122122121222221122211212222211122112121111111111111111111111", "positions_angstrom": [[1.367, 3.552, 9.325], [8.841, 4.426, 13.136], [6.811, 5.001, 9.831], [4.742, 2.087, 12.624], [2.68, 0.043, 7.53], [1.785, 3.06, 7.829], [7.221, 2.867, 6.214], [3.907, 9.587, 13.38], [9.056, 0.472, 10.613], [1.906, 1.447, 7.762], [8.086, 8.819, 11.699], [3.631, 8.284, 12.534], [5.672, 4.278, 8.917], [0.832, 0.156, 16.046], [8.965, 5.7, 15.67], [3.459, 10.0, 8.876], [3.502, 3.84, 14.141], [0.466, 3.497, 6.904], [2.461, 7.602, 8.855], [1.17, 2.761, 10.737], [6.526, 1.433, 5.812], [9.197, 8.978, 12.901], [8.234, 2.994, 7.566], [7.682, 10.13, 10.799], [9.153, 5.465, 6.836], [3.705, 3.31, 12.586], [7.504, 3.86, 12.506], [6.089, 9.77, 7.046], [6.513, 0.397, 11.625], [6.101, 1.238, 12.957], [8.081, 5.749, 9.154], [0.066, 10.358, 10.744], [2.424, 2.883, 11.76], [5.876, 3.805, 6.426], [10.544, 9.597, 12.202], [9.328, 7.51, 13.61], [6.072, 6.128, 10.775], [10.375, 3.865, 12.935], [10.291, 7.312, 8.149], [7.688, 7.738, 7.624], [4.943, 3.433, 7.737], [2.867, -0.127, 17.78], [8.811, 6.591, 7.957], [9.366, 3.856, 6.684], [3.839, 0.305, 6.382], [3.957, 8.477, 10.973], [5.399, 0.698, 6.779], [0.835, 5.004, 13.441], [7.329, 3.886, 10.907], [4.761, 7.023, 13.012], [10.426, 3.576, 11.328], [9.746, 7.026, 15.103], [5.331, 5.782, 12.153], [5.242, 8.067, 8.836], [4.182, 4.686, 11.857], [8.654, 9.992, 14.044], [3.756, 8.474, 9.408], [8.5, 3.417, 5.294], [6.584, 8.789, 8.214], [6.385, 4.954, 13.151], [7.394, 5.272, 17.9], [1.533, 9.385, 7.233], [3.312, 3.668, 7.527], [7.314, 9.8, 9.263], [5.974, 0.506, 14.392], [0.505, 9.265, 9.626], [5.182, 1.82, 7.969], [3.901, 7.331, 17.356], [7.268, 2.39, 13.12], [3.561, 3.454, 15.788], [1.046, 8.33, 8.412], [1.01, 1.155, 10.593], [8.73, 9.198, 22.996], [5.232, 0.134, 24.523], [1.384, 6.226, 20.214], [6.693, 1.986, 17.249], [3.931, 1.093, 20.068], [5.538, 5.054, 18.934], [1.809, 8.666, 20.751], [2.907, 1.991, 15.912], [10.273, 2.557, 20.403], [10.478, 5.066, 22.714], [1.726, 3.947, 23.0], [3.48, -0.19, 22.711], [3.478, 5.057, 22.705], [8.74, 9.073, 20.888], [10.48, -0.185, 22.703], [7.864, 3.121, 16.015], [1.542, 1.452, 17.497], [6.98, 6.533, 24.096], [1.728, 0.132, 24.524], [1.662, 3.412, 20.948], [8.482, 7.067, 17.748], [1.726, 2.574, 24.474], [10.091, 8.71, 18.719], [4.869, 6.035, 17.258], [5.225, 2.576, 24.478], [1.708, 4.972, 18.419], [3.478, 2.532, 22.518], [8.216, 2.687, 18.562], [7.1, 2.454, 20.375], [8.727, 5.386, 24.53], [4.35, 8.226, 18.661], [6.674, 0.698, 19.268], [10.64, 1.01, 18.989], [7.4, 8.707, 18.548], [10.479, 7.789, 22.517], [6.979, 7.787, 22.513], [6.963, 7.952, 20.432], [10.48, 6.536, 24.102], [5.229, 5.384, 24.519], [5.708, 3.036, 18.709], [10.48, 2.539, 22.516], [10.638, 2.781, 16.628], [3.48, 6.531, 24.093], [3.479, 7.783, 22.509], [10.481, 1.282, 24.098], [6.981, -0.186, 22.706], [6.98, 1.28, 24.101], [4.766, -0.244, 18.96], [8.724, 1.174, 20.688], [8.73, 0.132, 24.524], [1.729, 9.197, 22.995], [3.48, 1.28, 24.102], [10.378, 7.599, 20.394], [5.621, 6.479, 20.282], [8.729, 7.828, 24.469], [3.511, 2.957, 20.308], [5.228, 7.825, 24.467], [8.731, 2.574, 24.471], [5.229, 3.943, 22.999], [6.98, 5.062, 22.708], [8.73, 3.949, 23.001], [5.307, 9.158, 20.788], [8.6, 6.715, 19.887], [8.647, 3.718, 20.919], [1.732, 7.826, 24.468], [5.231, 9.197, 22.995], [5.377, 3.745, 20.913], [8.763, -0.067, 19.081], [1.731, 5.385, 24.525], [5.476, 0.245, 17.006], [6.974, 2.535, 22.52], [10.311, 5.992, 17.801], [2.436, 6.066, 14.283], [2.438, 6.952, 18.021], [8.252, 0.479, 17.056], [2.244, 7.58, 12.766], [9.598, 1.364, 15.113], [9.322, 8.236, 16.192], [3.187, 7.269, 20.355], [3.536, 5.09, 19.502], [2.657, 4.653, 16.436], [3.577, 8.121, 15.998], [2.502, 2.961, 18.504], [7.186, 9.428, 15.77], [3.794, -0.049, 15.383], [1.084, 8.652, 16.999], [6.93, 7.321, 16.224], [6.646, 5.22, 15.589], [10.563, 3.898, 18.976], [0.83, 7.102, 15.36], [10.601, 2.443, 13.61], [5.155, 3.394, 16.145], [9.286, 4.048, 17.364]]}, "notes_on_the_results": {"known_limit": "Where our DFT code holds a lanthanide's 4f shell in the core, it uses pslibrary's PAW files with an added f projector. That projector was set by agreement with VASP, so a repeat in VASP isn't wholly independent. "}, "run_times": ["melt and quench of 2 cells with the learned potential PET-MAD, 64 runs (165 atoms): 2,221 to 6,675 s each on 4 vCPUs (AMD EPYC, Intel Xeon).", "r²SCAN relaxation in our DFT code, 128 runs (165 atoms): 161 to 1,222 s each on 16 vCPUs (AMD EPYC, Intel Xeon).", "HSE06 single point in our DFT code, 4 runs (165 atoms): 526 to 1,057 s each on 16 vCPUs (AMD EPYC, Intel Xeon)."]}